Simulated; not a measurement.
{"formula": "Rb3SnCl6", "space_group": "P2_1/c", "property": "orbital make-up of the electronic states", "method": {"name": "r²SCAN+rVV10, with Löwdin's projections of the states", "program": "our DFT code", "known_error": "In our tests on 61 crystals, our DFT code and VASP agreed within 0.05 eV on a centre and 1 point on a share nine times in ten, but another choice of orbitals often changes a share by 10 to 60% of itself, and typically moves a centre by 0.1 eV, or by 0.3 for an early metal's d and 0.7 for a metal's p."}, "notes": ["Our DFT code projects the states on free atoms' orbitals, made orthogonal by Löwdin's method, and our own script averages over energy, so counts and shares are approximate.", "A shell's centre is the mean energy of the middle 80% of its filled states, over all its element's atoms, and its marks are the means around their 10% and 90% points. Its count includes its share of the bonds, so a formally empty shell has one too.", "Energies are from the valence-band top, and states are counted down to −17 eV. A shell may have gaps between its marks, so its centre is a mean and needn't be a level. Weight in a distant band can pull a mark far out, and the centre too.", "The shares of the highest filled and the lowest empty state are means over any states that are degenerate with them. Those within 0.3 eV can differ, since a flatter band nearby can outweigh that state.", "The rest of the states lies in shells that aren't named, such as most elements' outer s, or in no orbital, as between the atoms. Most metals' empty p shells aren't projected on, so their neighbours' counts and shares take in part of that weight.", "These states are calculated without spin–orbit coupling, which would split Rb 4p and Sn 5p.", "The remaining notes are on the crystal's structure and ground state.", "r²SCAN+rVV10 can choose the wrong magnetic order, or give one to a crystal that really has none."], "caution": "The crystal's structure or ground state is in some doubt; see the notes after the results.", "structure": {"cell": {"a": 7.432, "b": 8.155, "c": 12.942, "beta": 123.47}, "sites": [["Rb", "2a", 0, 0, 0], ["Rb", "4e", 0.2153, 0.083, 0.7487], ["Sn", "2d", 0.5, 0, 0.5], ["Cl", "4e", 0.1596, 0.1663, 0.45], ["Cl", "4e", 0.277, 0.725, 0.4328], ["Cl", "4e", 0.3966, 0.047, 0.2744]], "relaxed_in": "r²SCAN+rVV10", "starting_structure": "a calculated one from the Alexandria database"}, "values": {"filled_shells": {"Rb 4p": {"electrons_per_atom": 6.0, "centre_eV": -10.66, "lower_mark_eV": -10.8, "upper_mark_eV": -10.6}, "Sn 5s": {"electrons_per_atom": 1.5, "centre_eV": -6.12, "lower_mark_eV": -12.1, "upper_mark_eV": 0.0}, "Sn 5p": {"electrons_per_atom": 1.6, "centre_eV": null, "lower_mark_eV": null, "upper_mark_eV": -4.5}, "Cl 3p": {"electrons_per_atom": 5.6, "centre_eV": -3.21, "lower_mark_eV": -4.8, "upper_mark_eV": -2.6}}, "shares_within_0.3_eV_of_the_valence_band_top_percent": {"Cl 3p": 55, "Sn 5s": 39, "the rest": 7}, "shares_within_0.3_eV_of_the_conduction_band_bottom_percent": {"Cl 3p": 52, "Sn 5s": 40, "the rest": 7}, "shares_of_the_highest_filled_state_percent": {"Cl 3p": 55, "Sn 5s": 39, "the rest": 6}, "shares_of_the_lowest_empty_state_percent": {"Cl 3p": 50, "Sn 5s": 39, "the rest": 11}}, "ground_state": {"method": "r²SCAN+rVV10", "program": "our DFT code", "energy_above_hull_meV_per_atom": 88, "magnetic_order": "antiferromagnetic"}, "notes_on_the_results": {"notes": ["Part of Sn 5p lies far down, among the s bands, which pull its lower mark down to −15.6 eV, and can pull its centre too, which comes out at −7.24 eV, so neither is given as a value.", "The highest energy at which Rb 4p holds most of the states is −10.58 eV, and the next band begins 2.85 eV above that.", "The remaining notes are on the crystal's structure and ground state.", "In r²SCAN+rVV10, a gap as narrow as this crystal's is often half the real one, or less.", "By the formula's charges, its Sn has a partly filled s shell, so in the real crystal those ions may split into two valences, and have no moments. In our tests the lowest forms of BaBiO₃, SrBiO₃ and BiO₂ had two Bi sites and no moments."]}, "run_times": {"this_property": ["Our DFT code, r²SCAN+rVV10 single point with density of states (40 atoms, 36 k-points, 200-point k-mesh for the density of states, spin-polarised): 11 min on 16 vCPUs (Intel Xeon)."]}}